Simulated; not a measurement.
{"formula": "KBiMgF6", "space_group": "P-31c", "property": "Bader charges", "method": {"name": "r²SCAN, with Bader's analysis of the density", "program": "our DFT code", "known_error": "In our tests on over 100 crystals, our DFT code's and VASP's mean charges of an element differed by 0.01 e in the median, and by about 0.3 e at most, in perchlorates, where our DFT code's match a calculation with all the electrons."}, "notes": ["A Bader charge is not an oxidation state: in a salt it's usually smaller, and in an alloy it also counts how the atoms share the space.", "Our own script averages the atoms' charges, and gives any maximum of the density on a bond between two like atoms of a non-metal or metalloid to those atoms.", "The values leave out spin–orbit coupling.", "The remaining notes are on the crystal's structure and ground state.", "Without spin–orbit coupling, the gap in r²SCAN of a compound of Pb, Bi or Po can be far wider than the real one, as it is in PbTe and Bi₂Te₃.", "With spin–orbit coupling a gap in r²SCAN is usually too narrow, so it needn't be nearer the real one than the gap without."], "values": {"mean_charges_e": {"K": 0.91, "Bi": 2.24, "Mg": 1.79, "F": -0.82}, "mean_basin_volumes_Å3": {"K": 20.7, "Bi": 18.6, "Mg": 4.5, "F": 17.9}}, "structure": {"cell": {"a": 5.787, "c": 10.696}, "sites": [["K", "2b", 0, 0, 0], ["Bi", "2c", "1/3", "2/3", 0.25], ["Mg", "2d", "2/3", "1/3", 0.25], ["F", "12i", 0.0348, 0.3903, 0.6466]], "relaxed_in": "r²SCAN", "starting_structure": "a calculated one from the Alexandria database"}, "ground_state": {"method": "r²SCAN", "program": "our DFT code", "energy_above_hull_meV_per_atom": 101, "magnetic_order": "none"}, "notes_on_the_results": {"notes": ["The basins leave out 2% of the cell, where the density is under 0.001 electrons per bohr³."]}, "run_times": {"this_property": ["Our DFT code, r²SCAN single point with Bader charges (18 atoms, 196 k-points): 31 s on 4 vCPUs (Intel Xeon)."]}}